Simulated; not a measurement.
{"formula": "LiBi", "space_group": "P4/mmm", "property": "electric field gradients and quadrupole couplings", "method": {"name": "r²SCAN", "program": "dft", "known_error": "In our tests on 74 crystals, 83 quadrupole couplings of various elements lay typically 10% from the measured ones, and within 25% four times in five, though small ones can be far off."}, "notes": ["The gradients are for atoms at rest. Vzz is the tensor's principal value of largest size. A coupling is the size of eQVzz/h, for the isotope's tabulated quadrupole moment Q (Stone, IAEA, INDC(NDS)-0833, 2021, and for Bi arXiv:2503.19488). The gradients are calculated with harder PAW data than usual, which can change the gradients at elements other than Bi by about a tenth.", "Spin–orbit coupling is left out, which can move the gradients at and beside Bi. In our tests it moved some heavy elements' by next to nothing, and Bi's in Bi₂Se₃ by over half."], "caution": "Some of these results are doubtful; see the notes after them.", "values": {"sites": {"Li": {"Vzz_1e21_V_per_m2": -0.01}, "Bi": {"Vzz_1e21_V_per_m2": -53.7, "asymmetry": 0.0, "Vzz_axis": "along c", "isotope": "209Bi", "quadrupole_coupling_size_MHz": 548, "highest_NQR_line_MHz": 91.4}}}, "structure": {"cell": {"a": 3.33, "c": 4.31}, "sites": [["Li", "1a", 0, 0, 0], ["Bi", "1d", 0.5, 0.5, 0.5]], "relaxed_in": "r²SCAN", "starting_structure": "a calculated one from the Materials Project"}, "ground_state": {"method": "r²SCAN", "program": "dft", "energy_above_hull_meV_per_atom": 17, "magnetic_order": "none"}, "notes_on_the_results": {"notes": ["By Löwdin's projections, Bi's p orbital along the axis of Vzz holds 1.49 electrons, and the two across it 1.11 each on average. These counts move charge from anions to cations, so they compare only between sites with like neighbours, and to about 0.03 electron. In our tests such counts followed large changes of a gradient, but not always those of about 10%.", "At Li, a coarser mesh of k-points may change the gradient by up to a quarter, or by 0.04 × 10²¹ V/m² where it is small.", "At Li the asymmetry comes out as 0.00, and 7Li's coupling and highest NQR line as 0.012 and 0.006 MHz. Only Vzz is given as a value, and it shows only that the gradient is near zero, since in a metal so small a one may be mostly the k-mesh's noise.", "The remaining notes are on the crystal's structure and ground state.", "Learned potentials relaxed some other structures of this formula and put them higher, and DFT didn't calculate them, so one may still be lower."]}, "run_times": {"this_property": ["r²SCAN single point with electric field gradients, 2 runs (2 atoms, 800 eV cutoff): 29 s (8,092 k-points) and 57 s (20,736 k-points) on 4 vCPUs (AMD EPYC).", "r²SCAN single point (2 atoms, 4,312 k-points): 8 s on 4 vCPUs (AMD EPYC).", "Together these used 6.3 vCPU-minutes."]}}